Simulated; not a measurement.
{"formula": "SrMnInCl5", "space_group": "C2/c", "property": "Bader charges", "method": {"name": "r²SCAN+U+rVV10 (U = 1.7 eV on Mn), with Bader's analysis of the density", "program": "our DFT code", "known_error": "In our tests on over 100 crystals, our DFT code's and VASP's mean charges of an element differed by 0.01 e in the median, and by about 0.3 e at most, in perchlorates, where our DFT code's match a calculation with all the electrons."}, "notes": ["A Bader charge is not an oxidation state: in a salt it's usually smaller, and in an alloy it also counts how the atoms share the space.", "Our own script averages the atoms' charges, and gives any maximum of the density on a bond between two like atoms of a non-metal or metalloid to those atoms.", "The remaining notes are on the crystal's structure and ground state.", "In our tests on five chlorides and bromides, the gap in r²SCAN with a U was up to 1.5 eV too narrow.", "r²SCAN+U+rVV10 can choose the wrong magnetic order, or give one to a crystal that really has none."], "caution": "The crystal's structure or ground state is in some doubt; see the notes after the results.", "values": {"mean_charges_e": {"Sr": 1.63, "Mn": 1.42, "In": 0.83, "Cl": -0.78}, "mean_basin_volumes_Å3": {"Sr": 18.8, "Mn": 14.3, "In": 33.2, "Cl": 36.0}}, "structure": {"cell": {"a": 8.913, "b": 12.286, "c": 9.784, "beta": 111.84}, "sites": [["Sr", "4a", 0, 0, 0], ["Mn", "4e", 0, 0.3208, 0.25], ["In", "4e", 0, 0.6551, 0.25], ["Cl", "4e", 0, 0.8898, 0.25], ["Cl", "8f", 0.1332, 0.2073, 0.1334], ["Cl", "8f", 0.1741, 0.4259, 0.4501]], "relaxed_in": "r²SCAN+U+rVV10 (U = 1.7 eV on Mn)", "starting_structure": "a calculated one from the Alexandria database"}, "ground_state": {"method": "r²SCAN+U+rVV10", "program": "our DFT code", "energy_above_hull_meV_per_atom": 97, "magnetic_order": "antiferromagnetic", "kind_of_order_is_decided_in_this_method": false}, "notes_on_the_results": {"notes": ["The remaining notes are on the crystal's structure and ground state.", "The magnetic order is undecided, since the lowest states are too close to rank with confidence.", "The gap depends on the order: in r²SCAN+U+rVV10 and on the same k-points, another state, with a net moment of 5.0 μB per formula unit, has a gap that is 0.06 eV narrower."]}, "run_times": {"this_property": ["Our DFT code, r²SCAN+U+rVV10 single point with Bader charges (16 atoms, 84 k-points, spin-polarised): 83 s on 16 vCPUs (Intel Xeon)."]}}